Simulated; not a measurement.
{"property": "XPS core-level shifts at a defect", "host": "bulk hexagonal BN", "formula": "BN", "space_group": "P6_3/mmc", "defect": "B on a site of N next to an interstitial H", "symbol": "B_N–H_i(+1)", "charge": 1, "series": ["Core-level shifts of the host's atoms around an interstitial guest next to B on a site of N in bulk hexagonal BN"], "method": "Every value is calculated by DFT, and not measured, in the plane-wave PAW program VASP 6.6.1. The cell has 168 sites, on the measured lattice (Wyckoff, Crystal Structures, volume 1, 1963), with one mean-value k-point, a cutoff of 410 eV and the PAW files B_GW, H and N. The start is the lowest state of this charge in an earlier search of many sites, shapes and spins, in r²SCAN and HSE06. Its relaxation is in the meta-GGA r²SCAN, as a closed shell. That state's bonds, charges and core levels are used to choose at most three atoms, within 5.5 Å of the defect. On that structure, r²SCAN, the screened hybrid HSE06 and the GGA PBEsol give each one's binding energy as the difference of two total energies (ΔSCF), without and with a whole core hole. Its electron leaves the cell, the valence electrons relax, and the atoms and the other core electrons are held. The hole has no spin, and there is no spin–orbit coupling. Such an energy holds a constant of the PAW file, so only its shift is given, from a reference in the same supercell. Our own code aligns each cell with the perfect one by its far atoms' core levels, and takes out the potential of a charged defect's images, as Kumagai and Oba's point charges (Phys. Rev. B 89, 195205) in the crystal's calculated static permittivity. Bader charges are from critic2, with the smooth valence density summed in the whole density's basins, so they can differ from all-electron ones. The warm-ups start from neutral atoms' density, which in a charged cell draws a harmless warning from VASP's mixer (BRMIX).", "definitions": "A positive shift is to a higher binding energy. It's that between two peaks of one sample, with one Fermi level, in the limit of few defects. A defect that moves the Fermi level also moves all the peaks together, which isn't counted. A charged defect's own potential is counted, with no screening by free carriers or by a nearby defect of the other sign. The initial-state part is from the Kohn–Sham core level in the ground state, and the screening part is the rest, which is negative where the electrons screen the hole better than at the reference. The final state is the one that an SCF with a closed shell reached, and there are no satellites, widths or intensities. Few atoms lie beside a dilute defect, so a shift doesn't show that its peak could be seen. A small v is a vacancy.", "lab_check": "This method missed its lab check, whose mark was a mean miss of 25%. On 36 shifts of a host's atom with one or two known bonds changed, r²SCAN's mean miss was 0.63 eV, or 56% of the measured shifts' mean size (59% in HSE06 and 52% in PBEsol). Of the 34 that were measured at 0.3 eV or more, it gave 33 the right sign and 1 almost no shift, but it gave the smaller shift of Si–H in silicon the wrong sign. All are lines of O, C, Si, Ge or As, so no metal's line was checked, and none was measured at a lone defect in a bulk crystal. They are of the same bond at a surface, at an interface or in a film, where its strain, screening and charge differ. Our shift was too large in 13 of the 14 where our defect was charged (mostly O–H), and too small in 15 of the 22 where it was neutral. On 6 shifts between two forms of a guest, mostly in heavily doped or implanted samples, r²SCAN's mean miss was 2.55 eV (89%), with every sign right. Most of that miss is from two shifts in SiO₂ between forms of opposite charge, which it made about 2.5 times too large.", "known_error": "In our tests in r²SCAN, a cell about twice as large moved 35 shifts at 16 charged defects by a mean 0.02 eV (1.5% of their mean size) and at most 0.08, and 12 shifts at 6 neutral ones by a mean 0.04 eV (6%) and at most 0.15, at a deep defect in silicon. A cutoff of 600 eV with harder PAW files for the light elements moved 20 shifts by a mean 0.01 eV (0.7%). Like atoms' core levels in the perfect cells differ by up to 0.04 eV, and mostly by under 0.01, so a shift of under 0.1 eV means little. Searching 61 defects again, with three times the random moves, found a lower state at 7 of their 183 stable charges (4%).", "notes": ["H has no core level.", "In our test on one pair of gas molecules, the frozen core of this PAW file for B made the B 1s shift 7% larger than all-electron ΔSCF's in PySCF."], "lines": [{"line": "B 1s", "atom": "B2", "which": "part of the defect itself, on no site of B's own or sharing one", "neighbours_in_r²SCAN": "1 H at 1.27 Å and 3 B at 1.59 to 1.84 Å", "Bader_charge_in_r²SCAN_e": -0.39, "against": "the line of B in the perfect crystal", "no_value": {"r²SCAN": "With the core hole, the far atoms feel about half of the usual charge or less, by a rough test of ours. So unless a filled defect level is only polarised, the valence band may have given the defect much of an electron, leaving a hole spread over the cell, whose energy this cell can't give."}}, {"line": "N 1s", "atom": "N7", "which": "of the N at and around the defect, the one with the largest initial-state shift, which is on or near a site of its own, 2.2 Å from the nearest part of the defect", "neighbours_in_r²SCAN": "3 B at 1.40 to 1.48 Å", "Bader_charge_in_r²SCAN_e": -2.18, "against": "the line of N in the perfect crystal", "shift_eV": {"r²SCAN": 1.34, "HSE06": 1.43, "PBEsol": 1.23}, "agreement_between_methods": "The three methods agree on the sign. They span 0.20 eV, or 15% of their mean size.", "parts_in_r²SCAN_eV": {"initial_state": 1.59, "screening": -0.25}, "alignment_and_images_included_in_r²SCAN_eV": 0.7, "reference_sites_in_r²SCAN": [{"neighbours": "3 B at 1.45 Å", "Bader_charge_e": -2.22}]}, {"line": "B 1s", "atom": "B3", "which": "of the B at and around the defect, the one with the largest initial-state shift, which is bonded to the defect's own B", "neighbours_in_r²SCAN": "1 H at 1.29 Å, 2 N at 1.40 Å and 1 B at 1.84 Å", "Bader_charge_in_r²SCAN_e": 2.1, "against": "the line of B in the perfect crystal", "note": "With the hole the far atoms feel only part of the charge that they do of a hole in the perfect crystal (55% in r²SCAN and 50% in PBEsol). So some charge may have fallen towards that hole, or another final state may lie close by, and this shift is less sure.", "shift_eV": {"r²SCAN": 1.44, "HSE06": 1.72, "PBEsol": 1.28}, "agreement_between_methods": "The three methods agree on the sign. They span 0.44 eV, or 30% of their mean size.", "parts_in_r²SCAN_eV": {"initial_state": 2.09, "screening": -0.65}, "alignment_and_images_included_in_r²SCAN_eV": 0.71, "reference_sites_in_r²SCAN": [{"neighbours": "3 N at 1.45 Å", "Bader_charge_e": 2.22}]}], "structure_in_r²SCAN": {"shape": "One H lies between the sites, with 2 B at 1.27 to 1.29 Å. One B lies 0.54 Å from a 3-fold site of N, with 1 H at 1.27 Å and 3 B at 1.59 to 1.84 Å. Those two atoms are 1.27 Å apart.", "largest_force_eV_per_Å": 0.03, "triplet_above_the_closed_shell_at_this_structure_and_k_point_eV": 1.09, "nearest_and_most_shifted_atoms": {"columns": "atom, x, y and z (Å from the defect's middle), Bader charge (e), and initial-state shift (eV; B 1s and N 1s) from its own site in the perfect crystal, or for one of the defect's own atoms from its reference", "rows": ["H1 -0.414 0.243 0.414 -0.74 –", "B2 0.415 -0.243 -0.414 -0.39 +0.23", "B3 -1.179 0.670 -0.538 +2.10 +2.09", "B4 1.682 0.637 -0.812 +1.92 -0.11", "B5 0.280 -1.778 -0.822 +1.92 -0.06", "N6 -0.961 0.531 2.505 -2.20 +0.95", "N7 -0.963 2.024 -0.810 -2.18 +1.59", "B8 0.296 -0.195 2.483 +2.21 +0.93", "N9 -2.246 -0.192 -0.804 -2.18 +1.59", "N10 1.567 -2.398 -0.931 -2.17 +0.99", "N11 2.864 -0.162 -0.926 -2.17 +0.98", "N12 1.605 2.047 -0.919 -2.20 +0.91", "N13 -0.980 -2.419 -0.927 -2.20 +0.93", "B14 -0.961 1.984 2.479 +2.22 +0.75", "B15 -2.219 -0.196 2.478 +2.22 +0.75", "N16 1.545 0.529 2.420 -2.20 +0.93", "B17 2.818 -1.628 -0.928 +2.22 +1.08", "B18 0.329 2.734 -0.870 +2.23 +1.26", "B19 -2.217 -1.663 -0.868 +2.23 +1.26", "B20 -2.232 2.741 -0.967 +2.22 +1.10", "B21 -3.501 0.546 -0.962 +2.22 +1.10"]}, "primitive_cell_Å": ["2.5040 0.0000 0.0000", "-1.2520 2.1685 0.0000", "0.0000 0.0000 6.6610"], "supercell_matrix": [[-2, 3, -1], [-2, 3, 1], [5, 3, -1]], "nearest_image_Å": 12.8}, "run_times": ["r²SCAN relaxation in VASP, with core levels and a triplet's single point (169 atoms): 629 s on 16 vCPUs (Intel Xeon).", "r²SCAN relaxation of the perfect cell in VASP, with core levels (168 atoms): 107 s on 16 vCPUs (AMD EPYC).", "r²SCAN single point in VASP, and its Bader charges in critic2, 2 runs (168 to 169 atoms): 163 to 213 s each on 16 vCPUs (AMD EPYC).", "r²SCAN single points without a core hole and with each, in VASP, from a semilocal warm-up, 3 runs (168 to 169 atoms): 460 to 809 s each on 16 vCPUs (AMD EPYC, Intel Xeon).", "HSE06 single point without a core hole, in VASP, from a semilocal warm-up, 2 runs (168 to 169 atoms): 443 to 569 s each on 16 vCPUs (AMD EPYC, Intel Xeon).", "HSE06 single point with a core hole, in VASP, from a semilocal warm-up, 4 runs (168 to 169 atoms): 339 to 503 s each on 16 vCPUs (AMD EPYC, Intel Xeon).", "PBEsol single points without a core hole and with each, in VASP, from a semilocal warm-up, 3 runs (168 to 169 atoms): 134 to 341 s each on 16 vCPUs (AMD EPYC).", "PBEsol single point without a core hole, in VASP, from a semilocal warm-up (168 atoms): 57 s on 16 vCPUs (AMD EPYC)."]}